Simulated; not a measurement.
{"formula": "La2Zn4Ge3Si", "space_group": "P-4m2", "property": "orbital make-up of the electronic states", "method": {"name": "r²SCAN, with Löwdin's projections of the states", "program": "our DFT code", "known_error": "In our tests on 61 crystals, our DFT code and VASP agreed within 0.05 eV on a centre and 1 point on a share nine times in ten, but another choice of orbitals often changes a share by 10 to 60% of itself, and typically moves a centre by 0.1 eV, or by 0.3 for an early metal's d and 0.7 for a metal's p."}, "notes": ["Our DFT code projects the states on free atoms' orbitals, made orthogonal by Löwdin's method, and our own script averages over energy, so counts and shares are approximate.", "A shell's centre is the mean energy of the middle 80% of its filled states, over all its element's atoms, and its marks are the means around their 10% and 90% points. Its count includes its share of the bonds, so a formally empty shell has one too.", "In our tests against measurement (in arXiv:1505.05245 and arXiv:2007.11150), r²SCAN put the d states of Zn and Cd 1.6 to 3.2 eV too high.", "Energies are from the Fermi level, and states are counted down to −12 eV, or −17 for La 5d, Zn 3d, Ge 4s, Ge 4p and Si 3p. A shell may have gaps between its marks, so its centre is a mean and needn't be a level. Weight in a distant band can pull a mark far out, and the centre too.", "Densities of states are of both spins, and are converged to about 5%, except beside narrow peaks and in dips. Those at the Fermi level are averaged over about 0.1 eV, so beside a steep edge they take in its tail.", "The rest of the states lies in shells that aren't named, such as most elements' outer s, or in no orbital, as between the atoms. Most metals' empty p shells aren't projected on, so their neighbours' counts and shares take in part of that weight.", "The d shell of La is wide enough to take in part of the neighbours' states, so its weight in the filled states and at the Fermi level can be too high.", "The f shell of La is empty in the free atom, so its count is mixed in from other states, and its weight in the filled states and at the Fermi level depends much on the projection."], "structure": {"cell": {"a": 4.43, "c": 9.99}, "sites": [["La", "2g", 0, 0.5, 0.257], ["Zn", "1a", 0, 0, 0], ["Zn", "1b", 0.5, 0.5, 0], ["Zn", "2g", 0, 0.5, 0.6207], ["Ge", "1c", 0.5, 0.5, 0.5], ["Ge", "2g", 0, 0.5, 0.8661], ["Si", "1d", 0, 0, 0.5]], "relaxed_in": "r²SCAN", "starting_structure": "a calculated one from the Alexandria database"}, "values": {"filled_shells": {"La 5d": {"electrons_per_atom": 2.3, "centre_eV": -3.46, "lower_mark_eV": -9.0, "upper_mark_eV": -0.9}, "La 4f": {"electrons_per_atom": 0.2, "centre_eV": -1.79, "lower_mark_eV": -5.5, "upper_mark_eV": -0.3}, "Zn 3d": {"electrons_per_atom": 9.9, "centre_eV": -8.23, "lower_mark_eV": -8.5, "upper_mark_eV": -7.8}, "Ge 4s": {"electrons_per_atom": 1.6, "centre_eV": -9.22, "lower_mark_eV": -11.0, "upper_mark_eV": -4.1}, "Ge 4p": {"electrons_per_atom": 3.5, "centre_eV": -3.45, "lower_mark_eV": -7.1, "upper_mark_eV": -1.2}, "Si 3p": {"electrons_per_atom": 3.2, "centre_eV": -3.52, "lower_mark_eV": -8.0, "upper_mark_eV": -1.1}}, "states_at_the_fermi_level_per_eV_per_atom": 0.24, "mean_states_per_eV_per_atom_in_ranges_from_the_fermi_level": {"−1.5 to 0 eV": 0.24, "−0.3 to 0 eV": 0.21, "0 to 0.3 eV": 0.28, "0 to 1.5 eV": 0.79}, "shares_at_the_fermi_level_percent": {"La 5d": 30, "Ge 4p": 20, "Si 3p": 11, "La 4f": 10, "Ge 4s": 3, "Zn 3d": 1, "the rest": 24}, "states_at_the_fermi_level_per_eV_per_atom_of_its_element": {"La 5d": 0.36, "La 4f": 0.12, "Zn 3d": 0.008, "Ge 4s": 0.024, "Ge 4p": 0.16, "Si 3p": 0.26}}, "ground_state": {"method": "r²SCAN", "program": "our DFT code", "energy_above_hull_meV_per_atom": 45, "magnetic_order": "none"}, "notes_on_the_results": {"notes": ["Within 1.5 eV of the Fermi level the density of states, per eV and atom and averaged over about 0.1 eV, is highest (2.34) at the upper end of that range. Within 1.5 eV of the Fermi level it is lowest (0.16) at −0.30 eV."]}, "run_times": {"this_property": ["Our DFT code, r²SCAN single point with density of states (10 atoms, 256 k-points, 1,575-point k-mesh for the density of states): 24 s on 16 vCPUs (AMD EPYC)."]}}